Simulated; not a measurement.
{"reaction": "[Co(H₂O)₆]²⁺ + C₂O₄²⁻ ⇌ [Co(C₂O₄)(H₂O)₄] + 2 H₂O", "what": "Binding of C₂O₄²⁻, to give Co(II) with 1 × oxalate, at a net charge of 0", "ligand": {"name": "oxalate", "as_a_neutral_molecule": "C₂H₂O₄", "SMILES_without_its_movable_protons,_and_with_its_donors_numbered": "[O-:1]C(=[O:2])C([O-:3])=[O:4]"}, "about": "An equilibrium in water at 25 °C and infinite dilution, of the sort that decides what wet etches, cleans and polishes dissolve and keep in solution. A complex here has one central atom, and is given in its lowest form found, with whatever number of bound waters that has. Ions and ligands are crossed to fill series, so many of these species would really precipitate, polymerise or react further, or form too slowly to be seen, and none of that is considered.", "series": ["Binding of C₂O₄²⁻, to give M(II) with 1 × oxalate, at a net charge of 0", "Binding of L, with a charge of −2, to give Co(II) with 1 × L, at a net charge of 0", "Binding of C₂O₄²⁻, to give Co(II) with n × oxalate, at a net charge of +2 − 2n"], "method": {"solvent": "There are two models of the water, both inside a continuum. The fuller one gives each solute 12 explicit outer waters, beyond any that are bound to its centre. The other has no outer waters. The continuum has no hydrogen bonds, and hydrates small or highly charged ions too weakly, so without outer waters a reaction that neutralises charge is often too favourable by many powers of ten.", "structures": "The learned potential OrbMol-v2, with a cheap continuum and corrections from DFT, searched the number of bound waters, the donors, the protons' places, the shape and the conformation. The lowest forms were then relaxed in B3LYP-D4 by PySCF, in C-PCM water with SMD's radii, with def2-SVP on H to F, def2-TZVP on heavier atoms (less the main groups' f functions), and diffuse functions on N, chalcogens and halogens. They were ranked by their free energy in ωB97M-V, the main method, less 8 kJ/mol for each bound water, which is our estimate of its gain from outer waters. The lowest was given outer waters, as were any close second and any likely form with one or two more bound waters, which may last only among outer ones. The lowest of those was then taken, by that method and the potential's vibrations, or by DFT's own where those were in doubt. It's used in every method. The model with no outer waters uses the form from which that cluster was begun, which needn't be its own lowest. Except under its clusters, a species is described below as it is with no outer waters.", "outer_waters": "The learned potential searched about 250 arrangements of the outer waters on that form, and B3LYP-D4 relaxed the whole of the likeliest cluster in which the solute keeps its protons and ligands. Its vibrations are from one-sided differences of DFT's forces, less the potential's estimate of their anharmonic error. A solute X has the chemical potential of X(H₂O)₁₂, less that of (H₂O)₁₂ at a twelfth of the liquid's concentration. One minimum so stands for the liquid's many arrangements. Bound waters may come off as it relaxes, which leaves more than 12 outer ones, and those further ones are subtracted at water's own chemical potential. The solute's conformation isn't searched again among the waters, so it may keep an inner hydrogen bond that they would really open. A free ligand, or an ion with only water's ligands, usually has the mean of two or three independent searches. Any CCSD(T) value with outer waters is ωB97M-V's, plus what CCSD(T) changes in the reaction without them, in which each proton is for this counted as H₃O⁺ less H₂O. There is none if a species has another form among the waters.", "free_energies": "All methods share the terms for nuclear motion: a rigid rotor with B3LYP-D4's unscaled harmonic vibrations, from differences of its forces, with Grimme's free-rotor entropy for modes under about 100 cm⁻¹. Small imaginary wavenumbers, which waters' nearly free turns often give, count as real. The terms include the spin's multiplicity and the symmetry number, which for a complex and its clusters is that of its donors on the nearest ideal polyhedron, halved if it's chiral and its ligand isn't. A linear complex has the whole molecule's, if that is larger. Other forms, conformers and orbital degeneracy aren't counted. Solutes are at 1 mol/L, and water is the pure liquid.", "energies": "Final energies are single points by PySCF, in the def2-TZVPD basis with density fitting, in SMD's continuum of water at 25 °C, with SMD18's radii for Br and I and at least 2 Å for each metal. Elements past Kr have def2's scalar-relativistic core potentials, and there is no other relativity, no spin–orbit coupling and no counterpoise correction. The second continuum is C-PCM, with 1.2 times the van der Waals radii (1.32 Å for H, and at least 2.4 Å for metals) and no surface tensions. The values in a vacuum are on the same structures. There most ions with two or more negative charges don't bind their last electrons, which only the basis holds in. Open shells are unrestricted. Several fillings of the centre's open shell were tried where its levels lie close.", "water": "With outer waters, a water molecule's chemical potential is the step from (H₂O)₁₂ to (H₂O)₁₃, by the means of about 16 searches of each. Without them, it's that of one molecule in the continuum, at 55.34 mol/L.", "properties": "Charges, spins and Wiberg's bond orders are of ωB97M-V's orbitals in SMD, in intrinsic atomic orbitals that are built on the free atoms' Hartree–Fock orbitals. The frontier levels are that calculation's too, where the lowest empty one is often a diffuse state, and the dipole is about the centre of mass.", "tests": "Of 464 species that were searched again with twice the starts, 13 came out over 14 kJ/mol lower with outer waters, which is 2.5 powers of ten in a constant, and 13 as much higher. The largest fall was 25 kJ/mol. Of 925 searches of outer waters on ions that had several, 1 ended over 25 kJ/mol above their middle one, or the lower of two. Such a stray is left out, but wouldn't be noticed in a complex with a ligand, which nearly always has only one. In 189 reactions with no outer waters, ωB97M-V/def2-QZVPPD was 2.9 kJ/mol from the main method on average (4.2% of their free energies' mean size). In 189 reactions with no outer waters, ωB97M-V by Psi4 was 0.9 kJ/mol from the main method on average (1.3% of their free energies' mean size).", "runs": "The runs below include those on rival forms, whose warnings needn't apply to the forms that are used."}, "results": [{"model": "with 12 outer waters", "equation": "[Co(H₂O)₆]²⁺ + C₂O₄²⁻ ⇌ [Co(C₂O₄)(H₂O)₄] + 2 H₂O", "known_error": "Against 553 binding constants that were measured, or follow from measured constants, ωB97M-V's values with 12 outer waters were 2.5 powers of ten off on average (50% of their mean size), with a mean error of +1.8. The other methods' average misses were: PBE0-D3(BJ) 3.3, r²SCAN-D4 2.9, CCSD(T) 2.5 (on 131). Between like-charged cases that differ only in the ion or the ligand, the 2741 changes were off by 67% of their measured mean size, and 92% of the 1754 of a power of ten or more had the right sign. Within one oxidation state, the 2708 changes were off by 67% of their measured mean size, and 92% of the 1736 of a power of ten or more had the right sign. The check of ωB97M-V, whose marks were 2 powers of ten, 50% and 85%, was missed. For the 172 with a ligand that we class, like this one, as binding by two donors, the mean error was +2.3, with a standard deviation of 1.8. For the 77 with this case's charges, the mean error was +2.1, with a standard deviation of 2.1. For the 52 with this ion, the mean error was +2.8, with a standard deviation of 2.4. For the 9 with this ligand, the mean error was +1.9, with a standard deviation of 1.5.", "scatter": "Independent searches of one solute's outer waters scatter by about 6 kJ/mol, which here is a standard deviation of about 1.3 in the value.", "log₁₀ K of binding": {"ωB97M-V": 8.5, "PBE0-D3(BJ)": 9.8, "r²SCAN-D4": 9.5}, "agreement": "The 3 methods agree in sign, and span 1.3, or 15% of ωB97M-V's value. They share the structures and the model of the water, whose errors aren't in that spread."}, {"model": "with no outer waters", "equation": "[Co(H₂O)₆]²⁺ + C₂O₄²⁻ ⇌ [Co(C₂O₄)(H₂O)₄] + 2 H₂O", "known_error": "Against 553 binding constants that were measured, or follow from measured constants, ωB97M-V's values with no outer waters were 9.3 powers of ten off on average (185% of their mean size), with a mean error of +9.3. The other methods' average misses were: PBE0-D3(BJ) 10.0, r²SCAN-D4 10.1, LC-ωPBE-D3(BJ) 10.4, CCSD(T) 9.1 (on 188). Between like-charged cases that differ only in the ion or the ligand, the 2741 changes were off by 121% of their measured mean size, and 93% of the 1754 of a power of ten or more had the right sign. Within one oxidation state, the 2708 changes were off by 120% of their measured mean size, and 93% of the 1736 of a power of ten or more had the right sign. The check of ωB97M-V, whose marks were 2 powers of ten, 50% and 85%, was missed. For the 172 with a ligand that we class, like this one, as binding by two donors, the mean error was +9.8, with a standard deviation of 4.6. For the 77 with this case's charges, the mean error was +10.2, with a standard deviation of 3.4. For the 52 with this ion, the mean error was +7.8, with a standard deviation of 5.1. For the 9 with this ligand, the mean error was +8.8, with a standard deviation of 1.9.", "log₁₀ K of binding": {"ωB97M-V": 14.5, "PBE0-D3(BJ)": 14.3, "r²SCAN-D4": 14.9, "LC-ωPBE-D3(BJ)": 14.9}, "agreement": "The 4 methods agree in sign, and span 0.6, or 4% of ωB97M-V's value. They share the structures and the model of the water, whose errors aren't in that spread.", "in_another_continuum": {"ωB97M-V in C-PCM": 20.3}}], "free_energy's_parts_kJ_per_mol": {"ωB97M-V energy in a vacuum": -1515.3, "ωB97M-V SMD solvation": 1447.5, "B3LYP-D4 nuclear motion, with spin and symmetry": -14.8, "total with no outer waters": -82.6, "ωB97M-V change to the model with outer waters": 33.8, "total with 12 outer waters": -48.8}, "species": [{"species": "[Co(H₂O)₆]²⁺", "spin": "quartet", "spins_tried": ["quartet"], "ωB97M-V_⟨S²⟩": 3.754, "coordination_number": 6, "shape": "octahedral", "bonds_to_the_centre": [{"donor": "H₂O", "B3LYP-D4_lengths_Å": [2.112, 2.113, 2.113, 2.126, 2.126, 2.126], "ωB97M-V_bond_orders": [0.16, 0.16, 0.16, 0.16, 0.16, 0.16]}], "ωB97M-V_charges_e": {"Co": 1.44, "H₂O, on average": 0.09}, "ωB97M-V_spin_on_the_centre": 2.8, "most_positive_proton": {"on": "O", "ωB97M-V_charge_e": 0.436, "B3LYP-D4_bond_length_Å": 0.971}, "ωB97M-V_levels_eV": {"highest filled": -10.672, "lowest empty": 0.311}, "ωB97M-V_dipole_D": 8.37, "ωB97M-V_SMD_solvation_energy_kJ_per_mol": -928.8, "B3LYP-D4_zero_point_energy_kJ_per_mol": 384.8, "B3LYP-D4_symmetric_stretch_of_the_bonds_to_the_centre_cm⁻¹": 346, "symmetry_number": 24, "searched": {"relaxations by the learned potential": 396, "constitutions ranked by DFT": 13, "forms that DFT began to relax": 12}, "other_forms": [{"form": "[Co(H₂O)₅]²⁺", "spin": "quartet", "shape": "trigonal bipyramidal", "donors": {"H₂O": 5}, "free_energy_above_it_with_no_outer_waters_kJ_per_mol": {"ωB97M-V": 27.5, "PBE0-D3(BJ)": 23.6, "r²SCAN-D4": 29.8, "LC-ωPBE-D3(BJ)": 21.7}}], "its_clusters_with_outer_waters": [{"hydrogen_bonds_given_to_the_outer_waters": 12, "hydrogen_bonds_taken_from_them": 6, "ωB97M-V_charge_on_them_e": 0.52, "B3LYP-D4_bonds_to_the_centre_Å": {"H₂O": [2.138, 2.142, 2.143, 2.153, 2.156, 2.156]}, "ωB97M-V_chemical_potential_less_that_with_no_outer_waters_kJ_per_mol": -12.3}, {"hydrogen_bonds_given_to_the_outer_waters": 12, "hydrogen_bonds_taken_from_them": 3, "ωB97M-V_charge_on_them_e": 0.63, "B3LYP-D4_bonds_to_the_centre_Å": {"H₂O": [2.072, 2.134, 2.137, 2.148, 2.15, 2.172]}, "ωB97M-V_chemical_potential_less_that_with_no_outer_waters_kJ_per_mol": -23.4}, {"hydrogen_bonds_given_to_the_outer_waters": 12, "hydrogen_bonds_taken_from_them": 4, "ωB97M-V_charge_on_them_e": 0.59, "B3LYP-D4_bonds_to_the_centre_Å": {"H₂O": [2.073, 2.13, 2.151, 2.156, 2.162, 2.167]}, "ωB97M-V_chemical_potential_less_that_with_no_outer_waters_kJ_per_mol": -14.9}]}, {"species": "C₂O₄²⁻", "spin": "singlet", "ωB97M-V_most_negative_donor's_charge_e": -0.78, "ωB97M-V_levels_eV": {"highest filled": -8.676, "lowest empty": 1.176}, "ωB97M-V_dipole_D": 0.0, "ωB97M-V_SMD_solvation_energy_kJ_per_mol": -932.7, "B3LYP-D4_zero_point_energy_kJ_per_mol": 61.3, "symmetry_number": 4, "searched": {"relaxations by the learned potential": 176, "constitutions ranked by DFT": 1, "forms that DFT began to relax": 2}, "its_clusters_with_outer_waters": [{"hydrogen_bonds_given_to_the_outer_waters": 0, "hydrogen_bonds_taken_from_them": 8, "ωB97M-V_charge_on_them_e": -0.58, "ωB97M-V_chemical_potential_less_that_with_no_outer_waters_kJ_per_mol": -24.8}, {"hydrogen_bonds_given_to_the_outer_waters": 0, "hydrogen_bonds_taken_from_them": 8, "ωB97M-V_charge_on_them_e": -0.53, "ωB97M-V_chemical_potential_less_that_with_no_outer_waters_kJ_per_mol": -19.6}, {"hydrogen_bonds_given_to_the_outer_waters": 0, "hydrogen_bonds_taken_from_them": 8, "ωB97M-V_charge_on_them_e": -0.59, "ωB97M-V_chemical_potential_less_that_with_no_outer_waters_kJ_per_mol": -25.5}]}, {"species": "[Co(C₂O₄)(H₂O)₄]", "spin": "quartet", "spins_tried": ["quartet"], "ωB97M-V_⟨S²⟩": 3.755, "coordination_number": 6, "shape": "octahedral", "opposite_each_other": ["H₂O and H₂O", "H₂O and carboxyl O of C₂O₄", "H₂O and carboxyl O of C₂O₄"], "bonds_to_the_centre": [{"donor": "carboxyl O of C₂O₄", "B3LYP-D4_lengths_Å": [2.066, 2.069], "ωB97M-V_bond_orders": [0.19, 0.19]}, {"donor": "H₂O", "B3LYP-D4_lengths_Å": [2.131, 2.134, 2.151, 2.159], "ωB97M-V_bond_orders": [0.15, 0.15, 0.15, 0.14]}], "ωB97M-V_charges_e": {"Co": 1.42, "C₂O₄": -1.76, "H₂O, on average": 0.08}, "ωB97M-V_spin_on_the_centre": 2.79, "most_positive_proton": {"on": "O", "ωB97M-V_charge_e": 0.434, "B3LYP-D4_bond_length_Å": 0.971}, "ωB97M-V_levels_eV": {"highest filled": -9.44, "lowest empty": 0.526}, "ωB97M-V_dipole_D": 27.79, "ωB97M-V_SMD_solvation_energy_kJ_per_mol": -352.4, "B3LYP-D4_zero_point_energy_kJ_per_mol": 322.8, "symmetry_number": 2, "searched": {"relaxations by the learned potential": 880, "constitutions ranked by DFT": 102, "forms that DFT began to relax": 18}, "other_forms": [{"form": "[Co(C₂O₄)(H₂O)₃]", "spin": "quartet", "shape": "trigonal bipyramidal", "donors": {"carboxyl O of C₂O₄": 2, "H₂O": 3}, "free_energy_above_it_with_no_outer_waters_kJ_per_mol": {"ωB97M-V": 22.7, "PBE0-D3(BJ)": 18.7, "r²SCAN-D4": 24.9, "LC-ωPBE-D3(BJ)": 17.6}}], "B3LYP-D4_harmonic_wavenumbers_cm⁻¹": "100i 49 51 56 69 99 112 119 121 127 132 136 157 180 218 229 271 295 307 325 349 364 370 383 395 492 508 520 534 541 548 580 774 860 897 1330 1437 1578 1580 1581 1582 1651 1656 3750 3750 3752 3752 3826 3827 3828 3828", "B3LYP-D4_atoms_Å": "Co 0.000 0.000 0.000; O 2.668 -2.092 2.251; C 1.720 -1.579 1.640; O 1.782 -0.537 0.905; C 0.293 -2.230 1.753; O -0.619 -1.655 1.071; O 0.140 -3.230 2.470; O -0.361 1.368 1.620; O 0.878 1.567 -1.151; O -1.941 0.486 -0.733; O 0.246 -1.304 -1.702; H -2.051 1.376 -1.106; H 0.322 1.324 2.310; H 1.234 2.310 -0.637; H 0.679 -0.896 -2.470; H 0.761 -2.105 -1.512; H 0.314 1.969 -1.832; H -0.418 2.306 1.377; H -2.292 -0.121 -1.406", "its_clusters_with_outer_waters": [{"hydrogen_bonds_given_to_the_outer_waters": 8, "hydrogen_bonds_taken_from_them": 6, "ωB97M-V_charge_on_them_e": 0.14, "B3LYP-D4_bonds_to_the_centre_Å": {"carboxyl O of C₂O₄": [2.088, 2.098], "H₂O": [2.135, 2.146, 2.147, 2.168]}, "ωB97M-V_chemical_potential_less_that_with_no_outer_waters_kJ_per_mol": -24.4}], "the_first_cluster's_B3LYP-D4_atoms_Å": "Co 0.000 0.000 0.000; O 2.806 -1.756 2.416; C 1.869 -1.419 1.674; O 1.764 -0.300 1.077; C 0.684 -2.406 1.433; O -0.307 -1.911 0.808; O 0.774 -3.578 1.836; O -0.827 1.000 1.695; O 0.649 1.880 -0.809; O -1.863 0.293 -1.024; O 0.713 -0.948 -1.814; H -1.653 0.679 -1.896; H -0.209 1.037 2.468; H 0.207 2.625 -0.339; H 1.696 -1.087 -1.832; H 0.284 -1.838 -1.942; H 0.369 1.932 -1.747; H -0.967 1.946 1.447; H -2.351 -0.547 -1.224; O -3.089 -2.089 -1.438; H -3.180 -2.345 -0.478; H -3.971 -2.162 -1.831; O -3.310 -0.101 2.342; H -3.964 0.436 1.870; H -2.442 0.313 2.125; O -0.670 3.595 0.871; H -0.127 3.919 1.638; H -1.360 4.256 0.713; O 0.829 4.099 3.056; H 1.741 4.375 2.873; H 0.900 3.163 3.366; O -0.327 -5.152 -0.169; H -1.207 -5.475 0.076; H -0.014 -4.649 0.620; O 3.470 0.578 3.717; H 3.968 1.163 3.125; H 3.379 -0.268 3.215; O 4.018 0.778 0.016; H 3.214 0.492 0.513; H 3.808 1.667 -0.306; O -0.321 1.110 -3.295; H 0.136 0.278 -3.028; H -0.173 1.219 -4.245; O -2.920 -2.608 1.189; H -3.172 -1.759 1.621; H -1.943 -2.516 1.092; O 3.412 -1.192 -1.826; H 3.725 -0.451 -1.251; H 3.806 -1.027 -2.695; O -0.656 -3.245 -2.192; H -0.513 -3.920 -1.487; H -1.559 -2.899 -2.014; O 0.878 1.429 3.782; H 1.819 1.107 3.772; H 0.550 1.254 4.677"}], "run_times": ["a search by a learned potential (OrbMol-v2, with a cheap continuum), with single points by B3LYP-D4 in C-PCM water in PySCF, 4 runs (3 to 22 atoms): 18 to 286 s each on 8 vCPUs (AMD EPYC).", "relaxation of the likeliest forms by B3LYP-D4 in C-PCM water, in PySCF, 3 runs (19 to 22 atoms): 426 to 1,046 s each on 8 vCPUs (AMD EPYC, Intel Xeon).", "a search by a learned potential (OrbMol-v2, with a cheap continuum), with single points and forces by B3LYP-D4 in C-PCM water in PySCF (22 atoms): 264 s on 8 vCPUs (AMD EPYC).", "relaxation of the likeliest forms by B3LYP-D4 in C-PCM water, in PySCF, 2 runs (3 to 6 atoms): 17 to 27 s each on 4 vCPUs (AMD EPYC).", "vibrations by B3LYP-D4 in C-PCM water, in PySCF, 2 runs (3 to 6 atoms): 5 to 36 s each on 4 vCPUs (AMD EPYC).", "def2-TZVPD single points in PySCF, in four functionals in SMD water, and in ωB97M-V also in C-PCM and a vacuum, 10 runs (3 to 22 atoms): 11 to 1,419 s each on 4 vCPUs (AMD EPYC).", "vibrations by B3LYP-D4 in C-PCM water, in PySCF, 4 runs (16 to 19 atoms): 251 to 905 s each on 16 vCPUs (AMD EPYC, Intel Xeon).", "a search of outer waters by a learned potential (OrbMol-v2, with a cheap continuum), 7 runs (42 to 55 atoms): 415 to 1,024 s each on 32 vCPUs (AMD EPYC, Intel Xeon).", "relaxation with outer waters by B3LYP-D4 in C-PCM water, in PySCF, 6 runs (42 to 55 atoms): 591 to 2,362 s each on 16 vCPUs (AMD EPYC, Intel Xeon).", "vibrations with outer waters by B3LYP-D4 in C-PCM water, in PySCF, 16 runs (42 to 55 atoms): 1,340 to 2,335 s each on 32 vCPUs (AMD EPYC, Intel Xeon).", "def2-TZVPD single points in PySCF, in three functionals in SMD water, 6 runs (42 to 55 atoms): 539 to 1,709 s each on 16 vCPUs (AMD EPYC).", "a search by a learned potential (OrbMol-v2, with a cheap continuum), with single points by B3LYP-D4 in C-PCM water in PySCF, 2 runs (22 atoms): 669 to 864 s each on 16 vCPUs (AMD EPYC, Intel Xeon).", "relaxation of the likeliest forms by B3LYP-D4 in C-PCM water, in PySCF, 2 runs (22 atoms): 1,748 to 3,616 s each on 16 vCPUs (AMD EPYC).", "a search by a learned potential (OrbMol-v2, with a cheap continuum), with single points and forces by B3LYP-D4 in C-PCM water in PySCF, 2 runs (22 atoms): 676 to 763 s each on 16 vCPUs (AMD EPYC).", "relaxation with outer waters by B3LYP-D4 in C-PCM water, in PySCF (55 atoms): 1,627 s on 32 vCPUs (AMD EPYC).", "def2-TZVPD single points in PySCF, in three functionals in SMD water (55 atoms): 1,227 s on 32 vCPUs (Intel Xeon)."]}